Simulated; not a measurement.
{"formula": "Pb2TiO(SeO3)2ClF", "space_group": "P2_1", "property": "relaxed structure and formation energy", "method": {"name": "r²SCAN", "program": "dft", "known_error": "On oxides and halides in our tests, it missed measured formation enthalpies by 0.07 eV per atom and volumes by 1% on average. Its competing phases and elements may have used any of our builds. Put on one zero, their energies agreed within 0.13 meV per atom in nine of ten, but about one magnetic run in fifty ended in another state."}, "notes": ["A learned potential took the relaxation's first steps, and DFT finished it. No distortion of lower symmetry was looked for, except any that an order of spins or orbitals brings, so the crystal may be unstable against one.", "The values with spin–orbit coupling rest on a further run, with no atom moved. All the others leave it out. In our tests on four compounds of Pb, formation energies lay 0.12 eV per atom below measured enthalpies on average without the coupling, and 0.03 below with it.", "The hull is built from a list of measured and predicted phases of these elements, in the same method. Most of those were relaxed by a learned potential and then loosely by DFT, which in a few left the potential's cell as it was.", "In our tests the cohesive energies of 22 transition metals missed by 0.4 eV per atom on average, and a compound carries its elements' errors in proportion.", "Without spin–orbit coupling, which lowers free atoms of Tl, Pb, Bi and Po, the cohesive energy is too high.", "A label such as Pb1 counts that element's sites, in the structure's order.", "Our list of phases has no other structure of this formula, so none was compared.", "The gap in r²SCAN is typically 20 to 30% too narrow, by our tests."], "structure": {"cell": {"a": 8.363, "b": 5.38, "c": 10.792, "beta": 111.65}, "sites": [["Pb", "2a", 0.1668, 0, 0.1889], ["Pb", "2a", 0.2944, 0.5405, 0.5033], ["Ti", "2a", 0.3492, 0.5441, 0.9555], ["Se", "2a", 0.125, 0.0386, 0.8073], ["Se", "2a", 0.4902, 0.5451, 0.278], ["Cl", "2a", 0.1238, 0.0624, 0.4465], ["O", "2a", 0.0886, 0.5904, 0.2651], ["O", "2a", 0.1228, 0.7686, 0.892], ["O", "2a", 0.1689, 0.2599, 0.9312], ["O", "2a", 0.3246, 0.6095, 0.1293], ["O", "2a", 0.4169, 0.2965, 0.337], ["O", "2a", 0.4414, 0.7715, 0.3701], ["O", "2a", 0.4714, 0.8382, 0.9637], ["F", "2a", 0.3241, 0.4824, 0.7772]], "relaxed_in": "r²SCAN", "before_relaxation": {"source": "a measured one from the Crystallography Open Database", "space_group": "P2_1", "cell": {"a": 8.286, "b": 5.378, "c": 10.717, "beta": 111.19}, "sites": [["Pb", "2a", 0.1687, 0, 0.1874], ["Pb", "2a", 0.2901, 0.5414, 0.5063], ["Ti", "2a", 0.3471, 0.5361, 0.9568], ["Se", "2a", 0.1257, 0.0353, 0.8084], ["Se", "2a", 0.491, 0.5448, 0.2784], ["Cl", "2a", 0.1219, 0.0608, 0.4506], ["O", "2a", 0.088, 0.5885, 0.2667], ["O", "2a", 0.1232, 0.7718, 0.8965], ["O", "2a", 0.1665, 0.26, 0.9305], ["O", "2a", 0.3239, 0.6047, 0.1314], ["O", "2a", 0.4214, 0.2937, 0.3379], ["O", "2a", 0.4409, 0.7707, 0.37], ["O", "2a", 0.4726, 0.8392, 0.9675], ["F", "2a", 0.322, 0.4917, 0.7759]]}}, "values": {"formation_energy_eV_per_atom": -1.728, "energy_above_hull_meV_per_atom": 0, "cohesive_energy_eV_per_atom": 4.4, "band_gap_eV": 2.79, "gap_is_direct": false, "least_direct_gap_eV": 2.84, "density_g_per_cm3": 5.79, "volume_Å3_per_atom": 16.12, "magnetic_order": "none", "formation_energy_with_spin_orbit_eV_per_atom": -1.676, "band_gap_with_spin_orbit_eV": 2.79, "least_direct_gap_with_spin_orbit_eV": 2.85, "dimensions_of_bonding": 3, "is_polar": true, "nearest_neighbours_Å": {"Se–O": 1.69, "Ti–O": 1.81, "Ti–F": 1.89, "Pb–O": 2.52, "Pb–Cl": 2.9}, "neighbours": {"Pb1": "6 O at 2.52 to 2.92 Å and 1 Cl at 2.95 Å [1 more O at 3.12 Å]", "Pb2": "5 O at 2.53 to 2.76 Å, 1 F at 2.89 Å and 2 Cl at 2.90 and 3.11 Å", "Ti": "5 O at 1.81 to 2.13 Å and 1 F at 1.89 Å [TiO₅F octahedron, uneven bonds, angles 79 to 99°]", "Se1 and Se2": "3 O at 1.69 to 1.73 Å [SeO₃ trigonal pyramid]", "Cl": "3 Pb (1 at 2.90, 1 at 2.95 and 1 at 3.11 Å)", "O1": "1 Se at 1.69 Å and 2 Pb at 2.52 and 2.53 Å", "O2, O3 and O4": "1 Se at 1.72 to 1.73 Å, 1 Ti at 1.99 to 2.13 Å (Se–O–Ti 118 to 123°) and 1 Pb at 2.68 to 2.92 Å", "O5 and O6": "1 Se at 1.69 to 1.71 Å and 3 Pb at 2.53 to 2.76 Å", "O7": "2 Ti at 1.81 and 1.87 Å (152° apart)", "F": "1 Ti at 1.89 Å and 1 Pb at 2.89 Å (Ti–F–Pb 164°)"}, "shortest_distances_of_other_pairs_Å": {"Pb–Se": 3.4, "Ti–Ti": 3.57}, "lowest_mixture_of_other_formulas": [{"formula": "PbSeO3", "space_group": "P2_1/m", "share_of_atoms": 0.357, "formation_energy_eV_per_atom": -1.117, "structure_is_from": "the Materials Project"}, {"formula": "Ti(SeO3)2", "space_group": "P2_1/c", "share_of_atoms": 0.321, "formation_energy_eV_per_atom": -1.634, "structure_is_from": "the Materials Project"}, {"formula": "PbClF", "space_group": "P4/nmm", "share_of_atoms": 0.214, "formation_energy_eV_per_atom": -2.035, "structure_is_from": "the Materials Project"}, {"formula": "TiO2", "space_group": "I4_1/amd", "share_of_atoms": 0.107, "formation_energy_eV_per_atom": -3.326, "structure_is_from": "the Materials Project"}], "energy_above_that_mixture_meV_per_atom": -11}, "measured": ["Measured at an unlisted temperature: a = 8.286 Å, b = 5.378 Å, c = 10.717 Å and β = 111.19° (Cao et al., Chemical Communications, 2013; COD 7109945). The relaxed volume is 1.4% larger. In the measured cell, the relaxed fractional coordinates put every atom within 0.06 Å of its measured place.", "Measured: band gap 3.34 eV (monoclinic).", "Measured: density 5.867 g/cm³ (monoclinic, calculated from X-ray cell).", "Measured: volume 15.90 Å³/atom (293 K, diffraction)."], "notes_on_the_results": {"notes": ["Through its 1 Cl and 6 O, Pb1 shares a face with 1 Pb, edges with 2 Pb, 1 Ti and 2 Se, and corners with 1 Ti and 2 Se. Through its 2 Cl, 5 O and 1 F, Pb2 shares a face with 1 Pb, edges with 4 Pb and 1 Se, and corners with 2 Pb, 1 Ti and 3 Se. Through its 5 O and 1 F, Ti shares an edge with 1 Pb, and corners with 2 Pb, 2 Ti (Ti–O–Ti 152°) and 3 Se. Through its 3 O, Se1 shares an edge with 1 Pb, and corners with 2 Pb and 2 Ti. Through its 3 O, Se2 shares edges with 2 Pb, and corners with 3 Pb and 1 Ti.", "The formation energy is relative to fcc Pb, ω-Ti (lower in r²SCAN than its usual form), trigonal Se, Cl₂ molecules, O₂ molecules and F₂ molecules.", "The TiO₂ in the mixture lies 14 meV per atom below its usual form, which is in space group P4_2/mnm (COD 9001681).", "The relaxed crystal is itself among the listed phases, one from the Materials Project, and the Materials Project or the COD lists a sample in its space group.", "No moments survive from a start with parallel spins.", "The band gap is indirect, from a point near k = (0, 0.28, 0.5) to Γ. The least direct gap lies at the zone-boundary point k = (0, 0, 0.5). Here k is in the reciprocal axes of the conventional cell."]}, "run_times": {"relaxation_and_ground_state": ["The learned potential PET-MAD, first guess at the structure, which DFT may not use (28 atoms): 15 s on 4 vCPUs (AMD EPYC).", "r²SCAN single point (28 atoms, 24 k-points, spin-polarised): 18 s on 16 vCPUs (AMD EPYC).", "r²SCAN single point (28 atoms, 12 k-points): 26 s on 4 vCPUs (AMD EPYC).", "r²SCAN relaxation, 2 runs (28 atoms): 32 s (96 k-points, 2 steps) and 47 s (24 k-points, 11 steps) on 16 vCPUs (AMD EPYC).", "r²SCAN single point with band energies, 2 runs (28 atoms, 24 k-points): 18 s (bands at 19 k-points) and 31 s (bands at 58 k-points) on 16 vCPUs (AMD EPYC).", "r²SCAN+SOC single point with band energies (28 atoms, 12 k-points, bands at 15 k-points): 38 s on 16 vCPUs (AMD EPYC).", "Together these used 52 vCPU-minutes."]}}